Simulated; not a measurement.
{"formula": "Cu6RhF12", "space_group": "R-3", "property": "orbital make-up of the electronic states", "method": {"name": "r²SCAN+U (U = 3 eV on Cu), with Löwdin's projections of the states", "program": "our DFT code", "known_error": "In our tests on eleven compounds of Cr to Ni, VASP's U, which acts on other orbitals than our DFT code's, gave the d states 1 to 9 points more of the valence edge, in one made the lowest empty state another band's, and moved the d states' centre up by up to 0.4 eV and the anion's p down by up to 0.6 in the five where those were compared, while another choice of orbitals often changes a share by 10 to 60% of itself."}, "notes": ["Our DFT code projects the states on free atoms' orbitals, made orthogonal by Löwdin's method, and our own script averages over energy, so counts and shares are approximate.", "A shell's centre is the mean energy of the middle 80% of its filled states, over all its element's atoms, and its marks are the means around their 10% and 90% points. Its count includes its share of the bonds, so a formally empty shell has one too.", "What a shell has below the lowest energy that is counted, as in the 2s bands of N, O and F, is left out, so its count can be short.", "Energies are from the Fermi level, and states are counted down to −12 eV. A shell may have gaps between its marks, so its centre is a mean and needn't be a level. Weight in a distant band can pull a mark far out, and the centre too.", "The U lowers the filled states of the shell that it acts on and raises the empty ones, so these figures depend on its size.", "Densities of states are of both spins, and are converged to about 5%, except beside narrow peaks and in dips. Those at the Fermi level are averaged over about 0.1 eV, so beside a steep edge they take in its tail.", "The rest of the states lies in shells that aren't named, such as most elements' outer s, or in no orbital, as between the atoms. Most metals' empty p shells aren't projected on, so their neighbours' counts and shares take in part of that weight.", "The remaining notes are on the crystal's structure and ground state.", "r²SCAN+U can choose the wrong magnetic order, or give one to a crystal that really has none."], "caution": "The crystal's structure or ground state is in some doubt; see the notes after the results.", "structure": {"cell": {"a": 9.166, "c": 9.184}, "sites": [["Cu", "18f", 0.027, 0.2499, 0.6536], ["Rh", "3a", 0, 0, 0], ["F", "18f", -0.0011, 0.8183, 0.1187], ["F", "18f", 0.0098, 0.2069, 0.3782]], "relaxed_in": "r²SCAN+U (U = 3 eV on Cu)", "starting_structure": "a calculated one from the Alexandria database"}, "values": {"filled_shells": {"Cu 3d": {"electrons_per_atom": 9.5, "centre_eV": -2.9, "lower_mark_eV": -5.3, "upper_mark_eV": -1.8}, "Rh 4d": {"electrons_per_atom": 7.1, "centre_eV": -3.2, "lower_mark_eV": -7.8, "upper_mark_eV": -1.5}, "F 2p": {"electrons_per_atom": 5.7, "centre_eV": -6.11, "lower_mark_eV": -7.7, "upper_mark_eV": -3.5}}, "states_at_the_fermi_level_per_eV_per_atom": 0.43, "mean_states_per_eV_per_atom_in_ranges_from_the_fermi_level": {"−1.5 to 0 eV": 0.13, "−0.3 to 0 eV": 0.43, "0 to 0.3 eV": 0.49, "0 to 1.5 eV": 0.25}, "shares_at_the_fermi_level_percent": {"Cu 3d": 80, "F 2p": 14, "Rh 4d": 3, "the rest": 3}, "states_at_the_fermi_level_per_eV_per_atom_of_its_element": {"Cu 3d": 1.1, "Rh 4d": 0.21, "F 2p": 0.092}}, "ground_state": {"method": "r²SCAN+U", "program": "our DFT code", "energy_above_hull_meV_per_atom": 138, "magnetic_order": "ferromagnetic"}, "notes_on_the_results": {"notes": ["Within 1.5 eV of the Fermi level the density of states, per eV and atom and averaged over about 0.1 eV, is highest (1.05) at +1.30 eV. It stays above half of that from +1.23 to +1.38 eV. Unaveraged, it is under 0.002, as in a gap or a very light band, from about −1.38 to −0.38 eV.", "The remaining notes are on the crystal's structure and ground state.", "The electrons with a U may settle in several states, and this is the lowest that a search found in this cell.", "The crystal comes out as a metal with its U, which suits insulators: a U favours moments, and an order of charges or orbitals that would open a gap can be missed."]}, "run_times": {"this_property": ["Our DFT code, r²SCAN+U single point with density of states (19 atoms, 6×6×6 k-mesh, 11×11×11 k-mesh for the density of states, spin-polarised): 85 s on 16 vCPUs (AMD EPYC)."]}}